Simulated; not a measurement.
{"fragment": "CF", "formula": "CF", "face": "Ir(211)", "about": "Part of a network of reactions for the thermal atomic layer deposition of Ir on itself. The slab was cut from the crystal at rev-vdW-DF2's lattice (a = 3.859 Å), and is 8.5 Å thick, with its lowest 50% of atoms held. It has (111) terraces three atoms wide, between (100) steps. In rev-vdW-DF2's tests of this slab with Cl, CO and an adatom, a finer k-mesh than the energies' moved an energy of adsorption by up to 0.008 eV (0.4%), a wider cell (where the site was the same) by 0.009 eV (0.5%), and more held layers by 0.02 eV (1.2%), where the percentages are of those energies' mean size.", "method": "Plane-wave PAW DFT. rev-vdW-DF2 made the structures and vibrations, from starts that learned potentials proposed, and r²SCAN+rVV10, optB88-vdW and RPBE are single points on those structures. optB88-vdW is close kin to rev-vdW-DF2, so their agreement shows little, and RPBE has no dispersion, so it binds large fragments too weakly. A star marks what is adsorbed. Each fragment is alone in its cell on a clean face, where a film that grows is crowded and rough. Energies are electronic, with no zero-point energy unless they say so. The slab is Ir72, with its lowest 36 atoms held, in a cell of 1.09 nm² by 25 Å, with a dipole correction. Its k-mesh is 2×2 shifted for structures and 3×3 shifted for energies, which are extrapolated from a Gaussian smearing of 0.2 eV. Each energy had a search for lower electronic states. rev-vdW-DF2's also tested for a magnet, and the other methods have spin only where it found one. Free molecules and solids were relaxed in rev-vdW-DF2 too, in cells and meshes of their own, and each method has one cutoff for them and the slab. Atoms count as bonded within 1.22 times the sum of their covalent radii plus 0.1 Å, and hollows of different stacking aren't told apart. Wavenumbers are with the slab held still, so by the reduced mass the stretch of a bond to one of its atoms is too low, by up to about half where that atom is much the lighter.", "search": "The learned potential PET-MAD relaxed 40 starts, which were made by docking it at random sites. It then tried 16 changes to the lowest. Another learned potential relaxed 48 more starts. DFT relaxed 4 of the proposed structures.", "known_errors": ["Against 9 binding energies of H, O and small molecules on Ru, Rh and Ir, derived from measurements, the mean absolute error was 0.33 eV (29% of the mean size) in rev-vdW-DF2, 0.49 (43%) in r²SCAN+rVV10, 0.33 (29%) in optB88-vdW and 0.29 (25%) in RPBE. In rev-vdW-DF2, all of them were too strong. RPBE's error is mostly that of NH₃ and two alkanes, which it binds too weakly or not at all. In rev-vdW-DF2, 7 differences between them of over 0.2 eV (0.61 on average) were 25% off, and 100% had the right sign. So rev-vdW-DF2 missed our pass mark (0.2 eV and 25%, with differences under 50% off and 85% right in sign). Trends between faces are barely tested. No measured case had a halogen, a precursor or a large ligand, or was on Mo or a compound.", "A random 75 early fragments were searched again, about three times as hard and from another seed. In rev-vdW-DF2 that found a state over 0.1 eV lower (3% of a mean formation energy) in 6 of them, by at most 0.8 eV. The larger ones among them had had about 50 to 65 starts on PET-MAD, where later ones have 112."], "formation_energy_eV": {"reaction": "CH4(g) + HF(g) → CF* + 2.5 H2(g)", "rev-vdW-DF2": 1.07, "r²SCAN+rVV10": 1.11, "optB88-vdW": 1.11, "RPBE": 1.55, "range": "0.48 eV, 40% of their mean size (0.04 eV without RPBE)", "signs": "agree"}, "in_rev-vdW-DF2": {"bonded": "C to 3 Ir", "bonds_to_the_slab_Å": {"C1–Ir(s)": [2.0, 2.0, 2.04]}, "own_bonds_Å": {"C1–F2": 1.34}, "bader_charge_e": -0.38, "bader_charges_e": {"C1": 0.24, "F2": -0.61}, "work_function_eV": {"clean": 5.53, "with_it": 5.64}, "d_band_centre_of_the_bonded_atoms_when_clean_eV": -2.03, "largest_move_of_a_slab_atom_Å": 0.1, "wavenumbers_cm-1": "158 165 385 464 524 1114", "poses_and_their_eV_above_it_on_the_structures_mesh": [["C to 3 Ir", 0.0], ["C to 2 Ir", 0.07], ["C to 4 Ir", 0.14], ["C to 3 Ir", 0.29]], "structure_Å": "C1 0.00 0.00 0.99; F2 -0.27 -0.33 2.25; Ir(s) -0.77 -0.94 -0.65; Ir(s) -0.44 1.72 0.06; Ir(s) 1.78 -0.08 0.06"}, "run_times": ["a search for a fragment's poses with the learned potential PET-MAD (74 atoms): 97 s on 16 vCPUs (AMD EPYC).", "relaxations with a learned potential, and not DFT (74 atoms): 5 s on one shared H100.", "rev-vdW-DF2 relaxation of a slab, 5 runs (72 to 74 atoms): 37 to 400 s each on 16 vCPUs (AMD EPYC, Intel Xeon).", "rev-vdW-DF2 single point on a slab, with a search for lower electronic states, 4 runs (72 to 74 atoms): 23 to 374 s each on 16 vCPUs (AMD EPYC).", "r²SCAN+rVV10 single point on a slab, with a search for lower electronic states, 2 runs (72 to 74 atoms): 120 to 193 s each on 16 vCPUs (AMD EPYC).", "optB88-vdW single point on a slab, with a search for lower electronic states, 2 runs (72 to 74 atoms): 48 to 65 s each on 16 vCPUs (AMD EPYC).", "RPBE single point on a slab, with a search for lower electronic states, 2 runs (72 to 74 atoms): 37 to 42 s each on 16 vCPUs (AMD EPYC).", "rev-vdW-DF2 force constants of an adsorbate by finite differences in the DFT code (74 atoms): 272 s on 16 vCPUs (Intel Xeon)."]}